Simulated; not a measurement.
{"material": "amorphous Nd₀.₇Al₀.₃O₁.₅ on GaN", "family": "amorphous insulators on GaN and silicon carbide", "design": {"channel": "GaN", "host": "Nd", "guest": "Al", "share": 0.3, "nitrogen": 0}, "what": "one cell of amorphous Nd₀.₇Al₀.₃O₁.₅", "formula": "Al12Nd28O60", "method": "Quenched from the melt with the learned potential PET-MAD, which also gave the vibrations, and relaxed with its cell in r²SCAN (our DFT code). The gap with vibrations is from one snapshot, so its difference from the gap at rest is noisy. A gap is at Γ. It passes over one filled level for every 20 anions, and up to as many empty ones that are spread over fewer than ten atoms. The optical permittivity is from r²SCAN in VASP.", "check_against_measurements": {"summary": "Barriers for holes were compared with 18 photoemission values from three groups, mostly of simple oxides on GaN. A change of insulator within one group's values was 0.63 eV off, against 1.03 eV for predicting no change, but among the metal oxides alone it was hardly better than predicting no change. Barriers for electrons failed the same check (1.6 eV off, no better than no change), and oxynitrides, the interface's own dipole and the other properties are unchecked.", "properties": {"barrier for holes": {"bar": "missed, with an error in a change of 0.63 eV, where 0.5 was allowed and predicting no change gives 1.03", "least_change_taken_as_resolved": "0.65 eV"}}, "failed": {"barrier for electrons": "an error in a change of 1.63 eV, against a bar of 0.50 and 1.60 for predicting no change"}}, "known_limit": "Against 12 measured cases on GaN and SiC, ten of this method's conduction edges were within about 0.8 eV, as often high as low. MgO's was about 3 eV too low, and that of an oxide of Al and Ti 1.5 eV too high. So a change in the barrier for electrons between insulators was no better than predicting none. Where our DFT code holds a lanthanide's 4f shell in the core, it uses pslibrary's PAW files with an added f projector. That projector was set by agreement with VASP, so a repeat in VASP isn't wholly independent.", "caveats": ["The learned potential treated Nd as La. DFT has Nd with its 4f shell in the core, so the edges leave out any 4f levels.", "By our own rule, a cell is partly crystallised if its cations' strongest Bragg peak is over half a perfect crystal's. Glassy ones have 0.15 to 0.4 of it, and some lie between.", "The hybrid's gaps of these glasses can miss those of real films by about 2 eV either way. Silica's is 9.9 eV against a measured 8.9 (Afanas'ev and Stesmans, 2000), and MgO's barriers on GaN are 2.3 eV for holes and 0.1 for electrons, against a measured 1.2 and 2.8 (Supardan and colleagues, 2019)."], "quench_ps": 13.8, "partly_crystallised": false, "density_g_cm3": 5.93, "optical_permittivity_zz": 3.832, "gap_ev": {"r2scan": 4.038, "hse06": 5.008, "dielectric_dependent_pbe0": 5.838, "dielectric_dependent_pbe0_with_vibrations": 5.762}, "cations": {"Al": {"anions_around": 4.0, "median_bond_angstrom": 1.764}, "Nd": {"anions_around": 6.75, "median_bond_angstrom": 2.446}}, "largest_force_left_ev_angstrom": 0.033, "structure_from_learned_potential": {"lattice_angstrom": [[11.605, 0.0, 0.0], [0.0, 11.605, 0.0], [0.0, 0.0, 11.605]], "sites_fractional": [["O", 0.5857, 0.7862, 0.2685], ["Al", 0.2783, 0.4758, 0.2707], ["Nd", 0.1595, 0.9596, 0.7214], ["Al", 0.5074, 0.7421, 0.9386], ["O", 0.9271, 0.3698, 0.3051], ["O", 0.9212, 0.5664, 0.8399], ["O", 0.6393, 0.4287, 0.8386], ["Al", 0.1295, 0.294, 0.5417], ["Al", 0.4852, 0.0826, 0.7383], ["Nd", 0.0061, 0.5315, 0.6614], ["O", 0.6022, 0.0167, 0.6639], ["O", 0.7743, 0.5465, 0.3551], ["Nd", 0.2904, 0.6114, 0.7953], ["Nd", 0.4035, 0.9205, 0.283], ["O", 0.2645, 0.7548, 0.214], ["O", 0.5513, 0.1041, 0.8709], ["O", 0.1277, 0.4776, 0.2789], ["O", 0.3341, 0.5278, 0.1421], ["Nd", 0.5324, 0.816, 0.6101], ["O", 0.3277, 0.3365, 0.2726], ["Nd", 0.7127, 0.7509, 0.1026], ["Al", 0.2917, 0.5169, 0.5353], ["O", 0.1467, 0.4697, 0.8023], ["O", 0.0455, 0.2557, 0.8644], ["O", 0.5957, 0.0247, 0.2381], ["Nd", 0.019, 0.4362, 0.9753], ["O", 0.7941, 0.5011, 0.6125], ["Nd", 0.7229, 0.6184, 0.8036], ["O", 0.6546, 0.6813, 0.5156], ["Nd", 0.0752, 0.0418, 0.391], ["O", 0.3853, 0.4351, 0.8427], ["O", 0.7172, 0.2665, 0.3068], ["Nd", 0.5189, 0.4011, 0.6758], ["O", 0.916, 0.6694, 0.4989], ["O", 0.6032, 0.271, 0.0846], ["O", 0.4247, 0.218, 0.6972], ["O", 0.3732, 0.9935, 0.678], ["Nd", 0.3417, 0.1328, 0.5237], ["O", 0.7981, 0.7665, 0.9228], ["O", 0.5879, 0.8641, 0.9798], ["O", 0.7902, 0.1342, 0.5222], ["Nd", 0.7834, 0.1146, 0.1956], ["Nd", 0.8006, 0.3364, 0.4703], ["O", 0.4117, 0.7778, 0.448], ["Nd", 0.9435, 0.1502, 0.6874], ["O", 0.9716, 0.0506, 0.2204], ["Al", 0.2779, 0.2366, 0.1672], ["O", 0.1628, 0.1693, 0.6267], ["O", 0.9934, 0.3428, 0.5841], ["Al", 0.2717, 0.6551, 0.0982], ["O", 0.2104, 0.0573, 0.8925], ["O", 0.1813, 0.6148, 0.575], ["Nd", 0.9901, 0.7435, 0.9504], ["O", 0.0517, 0.911, 0.0696], ["O", 0.1683, 0.7895, 0.8206], ["O", 0.8951, 0.54, 0.1022], ["O", 0.5785, 0.4001, 0.475], ["O", 0.3634, 0.7066, 0.9824], ["O", 0.2568, 0.3721, 0.5553], ["Nd", 0.7599, 0.4166, 0.1759], ["O", 0.7772, 0.1498, 0.7698], ["O", 0.3253, 0.5535, 0.3912], ["O", 0.9744, 0.9963, 0.8208], ["O", 0.596, 0.6253, 0.9905], ["O", 0.2514, 0.9637, 0.4346], ["Nd", 0.7207, 0.2575, 0.9135], ["Nd", 0.2504, 0.2752, 0.8303], ["Nd", 0.2361, 0.8893, 0.9997], ["Nd", 0.0071, 0.1063, 0.9955], ["O", 0.8039, 0.9074, 0.2647], ["Al", 0.0704, 0.333, 0.2801], ["Nd", 0.5217, 0.2827, 0.3184], ["O", 0.1173, 0.2457, 0.3987], ["Al", 0.6619, 0.9086, 0.3128], ["O", 0.9143, 0.7564, 0.1467], ["Al", 0.6524, 0.0709, 0.5301], ["O", 0.037, 0.8436, 0.3328], ["O", 0.5064, 0.722, 0.7883], ["Al", 0.7792, 0.5999, 0.4985], ["Nd", 0.8518, 0.8578, 0.5294], ["O", 0.531, 0.1387, 0.4699], ["Nd", 0.7311, 0.9549, 0.8431], ["O", 0.7909, 0.0631, 0.0076], ["O", 0.14, 0.6285, 0.0285], ["O", 0.3898, 0.9331, 0.0934], ["O", 0.6629, 0.9324, 0.4615], ["O", 0.1261, 0.2619, 0.1553], ["O", 0.3486, 0.1188, 0.2349], ["Nd", 0.5356, 0.6025, 0.3705], ["O", 0.343, 0.2583, 0.03], ["O", 0.7503, 0.813, 0.6883], ["O", 0.4075, 0.5555, 0.6225], ["Nd", 0.2178, 0.7519, 0.4163], ["Nd", 0.4932, 0.0919, 0.0561], ["Al", 0.9616, 0.8914, 0.2038], ["O", 0.0055, 0.9762, 0.57], ["Nd", 0.9647, 0.6101, 0.276], ["O", 0.8711, 0.2943, 0.0454], ["O", 0.5651, 0.4706, 0.2215], ["Nd", 0.4824, 0.4404, 0.0227]]}, "structure_after_r2scan": {"lattice_angstrom": [[11.716, 0.083, -0.022], [0.083, 10.986, 0.294], [-0.022, 0.294, 11.588]], "sites_fractional": [["O", 0.5876, 0.7849, 0.2539], ["Al", 0.2867, 0.4664, 0.2847], ["Nd", 0.1546, 0.9421, 0.6738], ["Al", 0.515, 0.7304, 0.9409], ["O", 0.9324, 0.3926, 0.305], ["O", 0.9334, 0.5838, 0.8347], ["O", 0.651, 0.4276, 0.8382], ["Al", 0.105, 0.287, 0.5434], ["Al", 0.4555, 0.0868, 0.7379], ["Nd", 0.0031, 0.5314, 0.6591], ["O", 0.5572, 0.0064, 0.6589], ["O", 0.7715, 0.551, 0.3542], ["Nd", 0.2852, 0.6031, 0.8077], ["Nd", 0.3999, 0.9082, 0.2619], ["O", 0.2846, 0.7445, 0.211], ["O", 0.5366, 0.1323, 0.8519], ["O", 0.1368, 0.4932, 0.2956], ["O", 0.3362, 0.5093, 0.1466], ["Nd", 0.5294, 0.7993, 0.6017], ["O", 0.3273, 0.3127, 0.3195], ["Nd", 0.7283, 0.7649, 0.0933], ["Al", 0.289, 0.5118, 0.5461], ["O", 0.1437, 0.459, 0.8013], ["O", 0.9687, 0.269, 0.8537], ["O", 0.5884, 0.0375, 0.2396], ["Nd", 0.0185, 0.4503, 0.9769], ["O", 0.8026, 0.5118, 0.6209], ["Nd", 0.7346, 0.6254, 0.8007], ["O", 0.6518, 0.6803, 0.5088], ["Nd", 0.0876, 0.0305, 0.3747], ["O", 0.3852, 0.4139, 0.8584], ["O", 0.7332, 0.2522, 0.3074], ["Nd", 0.5263, 0.3925, 0.6896], ["O", 0.9137, 0.6836, 0.4865], ["O", 0.6365, 0.2793, 0.0776], ["O", 0.4046, 0.224, 0.6682], ["O", 0.3353, 0.994, 0.755], ["Nd", 0.3201, 0.169, 0.4863], ["O", 0.8014, 0.7842, 0.9125], ["O", 0.5753, 0.8686, 0.978], ["O", 0.76, 0.1267, 0.537], ["Nd", 0.7992, 0.1048, 0.1905], ["Nd", 0.7865, 0.3341, 0.4741], ["O", 0.4189, 0.7738, 0.4373], ["Nd", 0.9334, 0.1405, 0.6932], ["O", 0.9906, 0.0401, 0.1942], ["Al", 0.2809, 0.2199, 0.1989], ["O", 0.1498, 0.1618, 0.6352], ["O", 0.9727, 0.3374, 0.5838], ["Al", 0.2741, 0.6485, 0.0935], ["O", 0.21, 0.1372, 0.9363], ["O", 0.178, 0.6179, 0.5745], ["Nd", 0.0005, 0.7709, 0.9278], ["O", 0.1031, 0.9078, 0.0441], ["O", 0.1703, 0.7808, 0.8062], ["O", 0.8896, 0.5565, 0.096], ["O", 0.5975, 0.4007, 0.4954], ["O", 0.3687, 0.7017, 0.9759], ["O", 0.2292, 0.3687, 0.5612], ["Nd", 0.7672, 0.4187, 0.1783], ["O", 0.767, 0.1333, 0.7733], ["O", 0.3391, 0.5421, 0.4037], ["O", 0.0107, 0.9889, 0.8212], ["O", 0.6118, 0.6195, 0.005], ["O", 0.2329, 0.9424, 0.4872], ["Nd", 0.7589, 0.2612, 0.9132], ["Nd", 0.2473, 0.2773, 0.7935], ["Nd", 0.2698, 0.9289, 0.9418], ["Nd", 0.0302, 0.119, 0.9935], ["O", 0.797, 0.9126, 0.3036], ["Al", 0.0719, 0.346, 0.2829], ["Nd", 0.5376, 0.261, 0.2871], ["O", 0.1055, 0.2405, 0.4022], ["Al", 0.65, 0.909, 0.3171], ["O", 0.9252, 0.7825, 0.1311], ["Al", 0.6202, 0.0715, 0.5298], ["O", 0.0717, 0.8268, 0.3092], ["O", 0.5278, 0.7139, 0.7915], ["Al", 0.7815, 0.6066, 0.4963], ["Nd", 0.832, 0.8796, 0.5123], ["O", 0.5053, 0.1436, 0.4562], ["Nd", 0.6958, 0.9516, 0.8279], ["O", 0.7457, 0.0486, 0.0135], ["O", 0.1461, 0.6178, 0.0164], ["O", 0.3834, 0.9698, 0.0811], ["O", 0.6329, 0.9302, 0.4641], ["O", 0.1418, 0.2824, 0.1622], ["O", 0.2743, 0.0826, 0.2878], ["Nd", 0.5421, 0.5944, 0.3686], ["O", 0.4088, 0.2391, 0.1209], ["O", 0.74, 0.8173, 0.6785], ["O", 0.3977, 0.5465, 0.6406], ["Nd", 0.2283, 0.7396, 0.4124], ["Nd", 0.5356, 0.0856, 0.0413], ["Al", 0.0249, 0.8851, 0.1724], ["O", 0.9911, 0.9877, 0.5497], ["Nd", 0.9598, 0.6178, 0.2798], ["O", 0.8872, 0.278, 0.0731], ["O", 0.5695, 0.4603, 0.2245], ["Nd", 0.4954, 0.4316, 0.0273]]}, "run_times": ["r²SCAN and HSE06 on the channel's crystal in our DFT code (4 atoms): 11 s on 16 vCPUs (Intel Xeon).", "melt, quench and vibrations of the glass with PET-MAD, 6 runs (100 atoms): 1,075 to 3,062 s each on 4 vCPUs (AMD EPYC, Intel Xeon).", "r²SCAN relaxation of the glass in our DFT code, 6 runs (100 atoms): 158 to 390 s each on 16 vCPUs (AMD EPYC, Intel Xeon).", "levels of the glass in our DFT code, once with HSE06 and twice with dielectric-dependent PBE0, 6 runs (100 atoms): 225 to 413 s each on 16 vCPUs (AMD EPYC, Intel Xeon).", "melt and quench of the insulator on the channel with PET-MAD, 10 runs (277 atoms): 815 to 1,832 s each on 16 vCPUs (AMD EPYC, Intel Xeon).", "r²SCAN relaxation of the stack in our DFT code, 10 runs (367 atoms): 494 to 1,113 s each on 16 vCPUs (Intel Xeon)."]}